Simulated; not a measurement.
{"formula": "SrWMnP2", "space_group": "I-4m2", "property": "Bader charges", "method": {"name": "r²SCAN, with Bader's analysis of the density", "program": "our DFT code", "known_error": "In our tests on over 100 crystals, our DFT code's and VASP's mean charges of an element differed by 0.01 e in the median, and by about 0.3 e at most, in perchlorates, where our DFT code's match a calculation with all the electrons."}, "notes": ["A Bader charge is not an oxidation state: in a salt it's usually smaller, and in an alloy it also counts how the atoms share the space.", "Our own script averages the atoms' charges, and gives any maximum of the density on a bond between two like atoms of a non-metal or metalloid to those atoms.", "Electrons between the atoms, as in an electride, count as an atom's unless the density has a maximum there.", "The values leave out spin–orbit coupling.", "The remaining notes are on the crystal's structure and ground state.", "r²SCAN can give a metal moments that are too large, or that the real one lacks, and can choose the wrong order."], "structure": {"cell": {"a": 3.915, "c": 12.518}, "sites": [["Sr", "2a", 0, 0, 0], ["W", "2c", 0, 0.5, 0.25], ["Mn", "2d", 0, 0.5, 0.75], ["P", "4e", 0, 0, 0.3614]], "relaxed_in": "r²SCAN", "starting_structure": "a calculated one from the Alexandria database"}, "values": {"mean_charges_e": {"Sr": 1.44, "W": 0.62, "Mn": 0.64, "P": -1.34}, "mean_basin_volumes_Å3": {"Sr": 18.9, "W": 17.5, "Mn": 11.9, "P": 23.8}}, "ground_state": {"method": "r²SCAN", "program": "our DFT code", "energy_above_hull_meV_per_atom": 119, "magnetic_order": "ferromagnetic"}, "run_times": {"this_property": ["Our DFT code, r²SCAN single point with Bader charges (5 atoms, 1,024 k-points, spin-polarised): 55 s on 4 vCPUs (AMD EPYC)."]}}